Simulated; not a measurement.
{"formula": "Cs4LaAc3S8", "space_group": "R-3m", "property": "band gap", "method": {"name": "HSE06, without phonons or spin–orbit coupling, but for the values that name the coupling", "program": "dft", "known_error": "In our tests on 150 semiconductors to which it gave 1 to 4 eV, HSE06 missed the measured gap by 0.3 eV on average, and was up to about 1 eV too narrow in ionic ones."}, "notes": ["Whether the gap is direct is left open, since the calculated cell is nearly 4 copies of a smaller one, whose bands it folds together.", "The change that spin–orbit coupling makes to the gap is from HSE06 made self-consistent with it.", "In our tests on 16 gaps under 4 eV, HSE06 with the coupling was 0.2 eV narrower than measured on average, and it can be 1 eV narrower in an ionic crystal."], "values": {"band_gap_eV": 3.5, "gap_type": null, "least_direct_gap_eV": null, "band_gap_with_spin_orbit_eV": 3.42}, "structure": {"cell": {"a": 8.835, "c": 24.16}, "sites": [["Cs", "3a", 0, 0, 0], ["Cs", "9e", 0.5, 0, 0], ["La", "3b", 0, 0, 0.5], ["Ac", "9d", 0.5, 0, 0.5], ["S", "6c", 0, 0, 0.232], ["S", "18h", 0.1633, 0.8367, 0.5642]], "relaxed_in": "r²SCAN+rVV10", "starting_structure": "a calculated one from the Alexandria database"}, "ground_state": {"method": "r²SCAN+rVV10", "program": "dft", "energy_above_hull_meV_per_atom": 3, "band_gap_eV": 2.89, "band_gap_with_spin_orbit_eV": 2.81, "magnetic_order": "none"}, "run_times": {"this_property": ["HSE06 single point with band energies (16 atoms, 25 k-points, bands at 3 k-points): 21 s on 32 vCPUs (AMD EPYC).", "HSE06 single point (16 atoms, 2×2×2 k-mesh): 14 s on 16 vCPUs (AMD EPYC).", "HSE06+SOC single point (16 atoms, 2×2×2 k-mesh): 4.3 min on 32 vCPUs (AMD EPYC).", "Together these used 2.5 vCPU-hours."]}}